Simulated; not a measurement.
{"formula": "C10H22Cl2N2O4", "space_group": "P-1", "property": "effective masses", "method": {"name": "r²SCAN+rVV10 without spin–orbit coupling or phonons, as the bare bands' conductivity masses, averaged over each edge's carriers at 300 K", "program": "The DFT code and BoltzTraP2 26.3.1"}, "notes": ["A carrier's mass is the harmonic mean over directions.", "The distance to the next band is the least at one k-point, among the states within 0.1 eV of the edge.", "Coordinates of k are in the reciprocal axes of the conventional cell.", "The remaining notes are on the crystal's structure and ground state.", "In a crystal of molecules, the gap in r²SCAN+rVV10 was typically 35 to 45% narrower than by G₀W₀ in our tests."], "caution": "Some of these results are doubtful; see the notes after them.", "values": {"electron_mass_mₑ": 2.7, "electron_masses_by_direction_mₑ": {"at 9° from a": 1.6, "at 18° from the normal to the ac plane": 2.5, "at 9° from the normal to the ab plane": 13}, "electron_density_of_states_mass_mₑ": 3.3, "effective_density_of_conduction_states_at_300_K_per_cm3": 1.5e+20, "conduction_bottom_at": "zone-boundary point k = (−0.5, 0.5, 0.5)", "distance_to_the_next_conduction_band_eV": 0.09, "hole_mass_mₑ": 8.8, "hole_masses_by_direction_mₑ": {"at 19° from a": 3.9, "at 23° from [011]": 15, "at 13° from [11−1]": 48}, "hole_density_of_states_mass_mₑ": 10, "effective_density_of_valence_states_at_300_K_per_cm3": 8.4e+20, "valence_top_at": "zone-boundary point k = (−0.5, 0.5, 0.5)", "distance_to_the_next_valence_band_eV": 0.0}, "structure": {"cell": {"a": 6.652, "b": 7.223, "c": 8.219, "alpha": 94.65, "beta": 94.6, "gamma": 111.2}, "sites": [["C", "2i", 0.0035, 0.4776, 0.267], ["C", "2i", 0.1447, 0.6389, 0.8884], ["C", "2i", 0.2646, 0.1525, 0.7721], ["C", "2i", 0.4285, 0.0681, 0.7153], ["C", "2i", 0.4208, 0.0457, 0.5293], ["H", "2i", 0.094, 0.5316, 0.6314], ["H", "2i", 0.079, 0.6332, 0.2452], ["H", "2i", 0.0987, 0.0532, 0.725], ["H", "2i", 0.1693, 0.2338, 0.9953], ["H", "2i", 0.2427, 0.036, 0.9929], ["H", "2i", 0.2553, 0.9525, 0.4737], ["H", "2i", 0.2952, 0.3001, 0.7334], ["H", "2i", 0.3992, 0.9225, 0.7596], ["H", "2i", 0.4375, 0.2688, 1.0042], ["H", "2i", 0.4092, 0.8331, 0.2283], ["H", "2i", 0.4573, 0.1926, 0.4858], ["O", "2i", 0.0989, 0.766, 0.9753], ["O", "2i", 0.3057, 0.59, 0.9138], ["N", "2i", 0.2802, 0.1759, 0.9545], ["Cl", "2i", 0.2182, 0.3939, 0.3295]], "relaxed_in": "r²SCAN+rVV10", "starting_structure": "a measured one from the Crystallography Open Database"}, "ground_state": {"method": "r²SCAN+rVV10", "program": "dft", "energy_above_hull_meV_per_atom": 153, "magnetic_order": "none"}, "notes_on_the_results": {"on_the_method": {"known_error": "We have no test on crystals of molecules or on bands as narrow as its holes', whose masses depend strongly on the functional, and whose real carriers often hop as small polarons."}}, "run_times": {"this_property": ["r²SCAN+rVV10 single point with band energies, 4 runs (40 atoms, 36 k-points): from 13 s (bands at 82 k-points) to 23 s (bands at 320 k-points) on 16 vCPUs (AMD EPYC), summing to 75 s.", "BoltzTraP2, band interpolation and Boltzmann transport (40 atoms, 7 bands, 343 irreducible k-points): 3 s on 4 vCPUs (AMD EPYC).", "Together these used 20 vCPU-minutes."]}}